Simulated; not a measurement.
{"formula": "Mg15Sb", "space_group": "P-6m2", "property": "orbital make-up of the electronic states", "method": {"name": "r²SCAN, with Löwdin's projections of the states", "program": "our DFT code", "known_error": "In our tests on 61 crystals, our DFT code and VASP agreed within 0.05 eV on a centre and 1 point on a share nine times in ten, but another choice of orbitals often changes a share by 10 to 60% of itself, and typically moves a centre by 0.1 eV, or by 0.3 for an early metal's d and 0.7 for a metal's p."}, "notes": ["Our DFT code projects the states on free atoms' orbitals, made orthogonal by Löwdin's method, and our own script averages over energy, so counts and shares are approximate.", "A shell's centre is the mean energy of the middle 80% of its filled states, over all its element's atoms, and its marks are the means around their 10% and 90% points. Its count includes its share of the bonds, so a formally empty shell has one too.", "Energies are from the Fermi level, and states are counted down to −17 eV. A shell may have gaps between its marks, so its centre is a mean and needn't be a level. Weight in a distant band can pull a mark far out, and the centre too.", "Densities of states are of both spins, and are converged to about 5%, except beside narrow peaks and in dips. Those at the Fermi level are averaged over about 0.1 eV, so beside a steep edge they take in its tail.", "These states are calculated without spin–orbit coupling, which would split Sb 5p."], "caution": "Some of these results are doubtful; see the notes after them.", "values": {"filled_shells": {"Sb 5s": {"electrons_per_atom": 1.9, "centre_eV": -9.75, "lower_mark_eV": -10.4, "upper_mark_eV": -4.2}, "Sb 5p": {"electrons_per_atom": 4.7, "centre_eV": -3.42, "lower_mark_eV": -5.6, "upper_mark_eV": -1.0}}, "states_at_the_fermi_level_per_eV_per_atom": 0.35, "mean_states_per_eV_per_atom_in_ranges_from_the_fermi_level": {"−1.5 to 0 eV": 0.37, "−0.3 to 0 eV": 0.39, "0 to 0.3 eV": 0.33, "0 to 1.5 eV": 0.42}, "shares_at_the_fermi_level_percent": {"Sb 5p": 7, "the rest": 93}, "states_at_the_fermi_level_per_eV_per_atom_of_its_element": {"Sb 5s": 0.014, "Sb 5p": 0.37}}, "structure": {"cell": {"a": 6.356, "c": 10.341}, "sites": [["Mg", "1a", 0, 0, 0], ["Mg", "2h", "1/3", "2/3", 0.249], ["Mg", "3j", 0.5007, 0.4993, 0], ["Mg", "3k", 0.4985, 0.5015, 0.5], ["Mg", "6n", 0.8322, 0.1678, 0.2501], ["Sb", "1b", 0, 0, 0.5]], "relaxed_in": "r²SCAN", "starting_structure": "a calculated one from the Materials Project"}, "ground_state": {"method": "r²SCAN", "program": "our DFT code", "energy_above_hull_meV_per_atom": 49, "magnetic_order": "none"}, "notes_on_the_results": {"notes": ["Within 1.5 eV of the Fermi level the density of states, per eV and atom and averaged over about 0.1 eV, is highest (0.47) at the upper end of that range. Within 1.5 eV of the Fermi level it is lowest (0.32) at −0.90 eV.", "The rest of the states lies in shells that aren't named, such as most elements' outer s, or in no orbital, as between the atoms. At the Fermi level it is so large that the named shells are a poor description. Most metals' empty p shells aren't projected on, so their neighbours' counts and shares take in part of that weight."]}, "run_times": {"this_property": ["Our DFT code, r²SCAN single point with density of states (16 atoms, 196 k-points, 1,008-point k-mesh for the density of states): 53 s on 16 vCPUs (Intel Xeon)."]}}